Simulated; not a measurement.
{"formula": "La6RuIr2Cl3", "space_group": "C2/m", "property": "Mössbauer parameters", "of": {"nucleus": "193Ir"}, "method": {"name": "r²SCAN+rVV10", "program": "dft", "known_error": "These runs use's own PAW data, which differ from the ground state's."}, "notes": ["Spin–orbit coupling is left out, which can move the gradients at and beside Ir. In our tests it moved some heavy elements' by next to nothing, and Bi's in Bi₂Se₃ by over half."], "values": {"sites": {"Ir": {"isomer_shift_mm_per_s": 3.83, "quadrupole_splitting_mm_per_s": -3.4, "Vzz_1e21_V_per_m2": -22.0, "asymmetry": 0.06, "Vzz_axis": "at 59° to its shortest bond (to La)"}}}, "structure": {"cell": {"a": 19.208, "b": 4.124, "c": 8.9, "beta": 109.39}, "sites": [["La", "4i", 0.1548, 0, 0.1034], ["La", "4i", 0.1757, 0, 0.5586], ["La", "4i", 0.4921, 0, 0.777], ["Ru", "2a", 0, 0, 0], ["Ir", "4i", 0.3332, 0, 0.6664], ["Cl", "2c", 0, 0, 0.5], ["Cl", "4i", 0.3344, 0, 0.1675]], "relaxed_in": "r²SCAN+rVV10", "starting_structure": "a calculated one from the Alexandria database"}, "ground_state": {"method": "r²SCAN+rVV10", "program": "dft", "energy_above_hull_meV_per_atom": 0, "magnetic_order": "none"}, "notes_on_the_results": {"notes": ["The parameters are for atoms at rest. Velocities are for the γ ray of 73 keV. The splitting has the sign of eQVzz, for the ground level's tabulated quadrupole moment Q of +751 mb (Stone, IAEA, INDC(NDS)-0833, 2021).", "By Löwdin's projections in the DFT code, Ir's d orbitals hold 8.12 electrons, and dxy + dx²−y² − (dxz + dyz)/2 − dz² is −0.01, with z along the axis of Vzz. These counts move charge from anions to cations, so they compare only between sites with like neighbours, and to about 0.03 electron. A positive imbalance makes Vzz more positive, but uneven p orbitals, which aren't counted, often outweigh it.", "The isomer shift is against Ir metal, from the density at the nucleus by a straight line that is fitted to the measured shifts of 7 sites. So few sites make the known error itself unsure, and five of them are complex ions, which we calculated in salts of our own choice."]}, "run_times": {"this_property": ["r²SCAN+rVV10 single point with electric field gradients (12 atoms, 648 k-points): 2.0 min on 4 vCPUs (Intel Xeon).", "r²SCAN+rVV10 single point with electric field gradients on a coarser k-mesh as a check (12 atoms, 288 k-points): 67 s on 4 vCPUs (Intel Xeon).", "r²SCAN+rVV10 single point (12 atoms, 288 k-points): 40 s on 16 vCPUs (Intel Xeon).", "Together these used 23 vCPU-minutes."]}}